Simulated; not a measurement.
{"title": "On β-ZrF₄(100) with one added ZrF₄ unit, one Zr atom takes 1 acac in exchange for the surface's halide", "sort": "ligand exchange", "process": "A model of a step in thermal atomic layer etching. Materials and reagents are varied systematically, so this pair needn't be a known or workable etch.", "surface": "β-ZrF₄(100) with one added ZrF₄ unit. The reacting atom is the added Zr. As prepared it has 6 F as neighbours, of which 2 F are terminal. But the starting surface here is a rebuilt form that a search found, 0.06 eV below the prepared one in r²SCAN+rVV10, in which the Zr atom has 6 F as neighbours.", "notation": "Each energy is that of its equation's right side less the left, so it's negative where energy is released. What isn't in square brackets is a gas. acac is acetylacetonate.", "series": [{"series": "On fluorides and fluorinated surfaces, a metal atom takes 1 acac in exchange for the surface's halide", "what_changes": "the surface", "here": "β-ZrF₄(100) with one added ZrF₄ unit"}, {"series": "On surfaces of ZrF₄, a metal atom takes 1 acac in exchange for the surface's halide", "what_changes": "the face or the site", "here": "β-ZrF₄(100) with one added ZrF₄ unit"}, {"series": "On β-ZrF₄(100) with one added ZrF₄ unit, one Zr atom takes 1 of an anionic ligand in exchange for the surface's halide", "what_changes": "the ligand", "here": "acac"}, {"series": "On β-ZrF₄(100) with one added ZrF₄ unit, one Zr atom takes one acac after another", "what_changes": "their number", "here": 1}], "method": {"slab": "The slab was cut from the crystal, at r²SCAN+rVV10's lattice, as a stoichiometric and nonpolar one whose ending the learned potential PET-MAD chose. Both its sides were relaxed in r²SCAN+rVV10 before its lowest atoms were held. One formula unit was then put on top, in the lowest place that the potential found, as a model of a rough surface. A search with that potential then led to a lower form of its top, which DFT confirmed and relaxed. For this record DFT relaxed all but the 54 held atoms of the slab's 165 (Zr₃₃F₁₃₂), in a periodic cell of 12.59 by 12.59 Å at 75° (1.54 nm²) that is 35 Å high.", "dft": "Plane-wave PAW DFT in our DFT code, with a cutoff of 570 eV (around which the plane waves fade out), the Γ point alone, Gaussian smearing of 0.02 eV and a dipole correction. Each gas is one molecule in a box, at the same cutoff. Structures were converged on r²SCAN+rVV10's own forces, to 0.03 eV/Å unless a doubt says otherwise, by our optimiser, in which a learned potential only chooses the next point. Each energy is then a single point with a search for lower electronic states, magnetic ones included. The values in HSE06-D3(BJ), rev-vdW-DF2, RPBE and ωB97M-V are such single points on r²SCAN+rVV10's structures, and not those methods' own minima or saddles. RPBE has no dispersion term, so can put a state that dispersion binds, as it does a large adsorbed molecule, far too high.", "search": "Each changed surface was searched with the potential PET-MAD-S 1.6, learned from r²SCAN without spin, with D3(BJ) added, in 144 to 480 relaxations from random starts, short hot dynamics, ligands placed anew and hops of anions. Only forms in which every ligand is whole and bonded to the reacting atom, and no other metal atom has moved by over 1.6 Å, were counted. Those counts include a deeper search, from new starts and with more moves of anions, for the surface without its Zr atom and 4 F. The vacancy was also searched without the limit on moves, which gained 0.1 eV at most. More starts were then made from these states' forms and their relatives' (with other ligands, or more or fewer, on this slab or a like one), and most were first relaxed and ranked with a second learned potential. Such a start led DFT to the given form of [the starting surface] and [the surface with 1 acac on its Zr atom and 1 F fewer]. This record's counts and times leave out that ranking, and the starts that weren't kept. Molecules' shapes and spins were searched with the learned potential OrbMol-v2. DFT relaxed the lowest one or few of each, and its own lowest is given. A lower form may exist.", "crystal": "The bulk crystal is ZrF₄ in the space group C2/c, relaxed in r²SCAN+rVV10, with a 3×3×4 mesh of k-points."}, "known_errors": ["This sort missed our check against the temperatures at which chlorosilanes and TiCl₄ begin to etch fluoride powders, which tests only an order. Over 17 cases, the energy of an atom's whole removal from one flat face in r²SCAN+rVV10 put 28 of 38 like pairs (74%) in the measured order, where the mark was 75% and chance gives 50%. Those cases rest on seven slabs, and no other ligand or sort of surface was tested.", "A search with twice the effort and another seed led DFT to a form of one of the changed surfaces over 0.1 eV lower in 11 of 46 repeated cases (by up to 1.33 eV). Those repeats were made without any deeper search. On halides, slabs with 1.5 to 2.1 times the atoms changed 12 cases' energies by 0.076 eV on average (2.1% of their mean size), and by at most 0.22. VASP, on the same structures and where it found the same total moments, changed 26 cases' energies by 0.035 eV on average (1.3% of their mean size), and by at most 0.18. A finer k-mesh changed 24 cases' energies by 0.007 eV on average (0.2% of their mean size), and by at most 0.08.", "With two or more ligands on the atom, one search alone can miss a far lower form. ", "Molecules and crystals passed our check of the changes between like cases, against measured or tabulated enthalpies, which include the vibrations that these energies lack. r²SCAN+rVV10's mean errors, with their shares of the enthalpies' mean size, were 0.17 eV (5%) for 19 sublimations of halides, 0.10 eV (9%) for 13 gaseous dimers and adducts, 0.31 eV (33%) for 9 gas reactions that each exchange two to four F for Cl (half of it from InF₃ alone) and 0.33 eV (35%) for 4 reactions that form gaseous acetylacetonates. In the first two groups its values mostly lie above the enthalpies. On r²SCAN+rVV10's structures the four shares were 4, 8, 50 and 52% in HSE06-D3(BJ); 11, 10, 39 and 46% in rev-vdW-DF2; 43, 42, 41 and 53% in RPBE; 4, 5, 35 and 24% in ωB97M-V.", "Energies are electronic ones, extrapolated to no smearing, with no zero-point, thermal or entropy terms and no spin–orbit coupling. They hold for this slab and coverage, and the slab's size wasn't varied for this case.", "These are differences between minima. No barrier was calculated, nor any decomposition of the ligands, and each gas is the one written molecule, though some would condense or form larger ones."], "values": [{"quantity": "energy to take up the last ligand from its acid", "definition": "[the starting surface] + Hacac → [the surface with 1 acac on its Zr atom and 1 F fewer] + HF", "eV": {"r²SCAN+rVV10": -0.83, "HSE06-D3(BJ)": -1.17, "rev-vdW-DF2": -1.04, "RPBE": -1.32, "ωB97M-V": -0.9}, "agreement": "The 4 methods with dispersion agree on the sign, and span 0.34 eV, or 41% of r²SCAN+rVV10's value. RPBE, without dispersion, has the same sign as r²SCAN+rVV10."}, {"quantity": "energy for the atom to leave with its ligands", "definition": "[the surface with 1 acac on its Zr atom and 1 F fewer] → [the surface without its Zr atom and 4 F] + ZrF₃(acac)", "eV": {"r²SCAN+rVV10": 2.7, "HSE06-D3(BJ)": 2.48, "rev-vdW-DF2": 2.13, "RPBE": 0.56, "ωB97M-V": 2.71}, "agreement": "The 4 methods with dispersion agree on the sign, and span 0.58 eV, or 21% of r²SCAN+rVV10's value. RPBE, without dispersion, has the same sign as r²SCAN+rVV10."}, {"quantity": "energy for the atom to leave as its plain halide", "definition": "[the starting surface] → [the surface without its Zr atom and 4 F] + ZrF₄", "eV": {"r²SCAN+rVV10": 2.1, "HSE06-D3(BJ)": 1.54, "rev-vdW-DF2": 1.21, "RPBE": -0.87, "ωB97M-V": 2.12}, "agreement": "The 4 methods with dispersion agree on the sign, and span 0.91 eV, or 43% of r²SCAN+rVV10's value. RPBE, without dispersion, has the opposite sign to r²SCAN+rVV10."}, {"quantity": "energy of the whole removal from this site", "definition": "[the starting surface] + Hacac → [the surface without its Zr atom and 4 F] + ZrF₃(acac) + HF", "eV": {"r²SCAN+rVV10": 1.87, "HSE06-D3(BJ)": 1.31, "rev-vdW-DF2": 1.09, "RPBE": -0.77, "ωB97M-V": 1.82}, "agreement": "The 4 methods with dispersion agree on the sign, and span 0.78 eV, or 42% of r²SCAN+rVV10's value. RPBE, without dispersion, has the opposite sign to r²SCAN+rVV10."}, {"quantity": "energy of the whole removal from the bulk crystal", "definition": "[one Zr atom's share of the bulk crystal] + Hacac → ZrF₃(acac) + HF", "eV": {"r²SCAN+rVV10": 2.36, "HSE06-D3(BJ)": 2.06, "rev-vdW-DF2": 1.77, "RPBE": 0.48, "ωB97M-V": 2.32}, "agreement": "The 4 methods with dispersion agree on the sign, and span 0.59 eV, or 25% of r²SCAN+rVV10's value. RPBE, without dispersion, has the same sign as r²SCAN+rVV10."}, {"quantity": "energy to take up the last ligand from another reagent", "definition": "[the starting surface] + Sn(acac)₂ → [the surface with 1 acac on its Zr atom and 1 F fewer] + SnF(acac)", "eV": {"r²SCAN+rVV10": -1.06, "HSE06-D3(BJ)": -1.4, "rev-vdW-DF2": -1.3, "RPBE": -1.89, "ωB97M-V": -1.04}, "agreement": "The 4 methods with dispersion agree on the sign, and span 0.36 eV, or 34% of r²SCAN+rVV10's value. RPBE, without dispersion, has the same sign as r²SCAN+rVV10."}, {"quantity": "energy of the whole removal from this site by that reagent", "definition": "[the starting surface] + Sn(acac)₂ → [the surface without its Zr atom and 4 F] + ZrF₃(acac) + SnF(acac)", "eV": {"r²SCAN+rVV10": 1.64, "HSE06-D3(BJ)": 1.08, "rev-vdW-DF2": 0.83, "RPBE": -1.33, "ωB97M-V": 1.67}, "agreement": "The 4 methods with dispersion agree on the sign, and span 0.84 eV, or 51% of r²SCAN+rVV10's value. RPBE, without dispersion, has the opposite sign to r²SCAN+rVV10."}], "notes": ["HSE06-D3(BJ), rev-vdW-DF2 and above all RPBE put the prepared surface below the rebuilt one, which shifts their values wherever only one side is rebuilt."], "states": {"about": "All of these are r²SCAN+rVV10's, unless a key names another method. An atom's number is its place in the cell, and a bonded neighbour is any atom within about 1.3 times the sum of the covalent radii. A slab's gap and edges are those of the whole thin slab at its k-points, surface states and underside included, so they aren't the material's own. Where a molecule has no bound empty level, its LUMO is a state of its box. The dipole is the whole cell's, and is positive where its positive end is on top. Numbers differ from state to state. Positions are those of the reacting atom, its ligands and their bonded neighbours, or of the atoms around a vacancy, with the vacuum along +z.", "each": [{"state": "the starting surface", "formula": "Zr₃₃F₁₃₂", "other_starts_relaxed_by_dft_lie_higher_by_eV": [0.06], "bonded_neighbours_Å": {"Zr161": "F164 1.88, F146 2.00, F165 2.04, F162 2.07, F141 2.07, F163 2.08"}, "bonds_that_tie_it_to_the_surface_Å": {"Zr161": [2.0, 2.04, 2.07, 2.07, 2.08]}, "bader_charges_e": {"Zr161": 2.88}, "gap_eV": {"r²SCAN+rVV10": 5.35, "HSE06-D3(BJ)": 6.89}, "band_edges_from_the_vacuum_eV": {"r²SCAN+rVV10": {"highest_filled": -10.2, "lowest_empty": -4.84}, "HSE06-D3(BJ)": {"highest_filled": -11.37, "lowest_empty": -4.48}}, "dipole_e_Å": 0.36, "positions_Å": "F141 9.02 8.54 17.37; F146 10.94 7.50 18.76; Zr161 9.47 8.69 19.39; F162 7.69 9.72 19.18; F163 10.50 10.39 18.79; F164 9.75 8.88 21.24; F165 8.31 7.00 19.41"}, {"state": "the surface with 1 acac on its Zr atom and 1 F fewer", "formula": "Zr₃₃C₅H₇O₂F₁₃₁", "other_starts_relaxed_by_dft_lie_higher_by_eV": [0.05, 0.15, 0.19, 0.27], "bonded_neighbours_Å": {"Zr161": "F162 1.89, F164 2.09, F141 2.13, F142 2.17, O165 2.02, O171 2.04"}, "bonds_that_tie_it_to_the_surface_Å": {"Zr161": [2.09, 2.13, 2.17]}, "ligands'_bonds_to_metal_atoms_Å": ["acac: O165–Zr161 2.02, O171–Zr161 2.04"], "rise_from_its_starting_place_Å": 1.16, "bader_charges_e": {"Zr161": 2.8, "O165": -1.23, "O171": -1.23, "sum over the ligands": -0.48}, "gap_eV": {"r²SCAN+rVV10": 3.14, "HSE06-D3(BJ)": 4.0}, "band_edges_from_the_vacuum_eV": {"r²SCAN+rVV10": {"highest_filled": -7.19, "lowest_empty": -4.05}, "HSE06-D3(BJ)": {"highest_filled": -7.7, "lowest_empty": -3.7}}, "dipole_e_Å": 1.04, "positions_Å": "F141 8.16 9.45 18.51; F142 6.22 9.50 19.90; Zr161 8.18 8.83 20.54; F162 7.34 8.24 22.13; F164 8.10 7.00 19.52; O165 10.12 8.58 21.03; C166 11.08 9.33 21.52; C167 12.36 8.64 21.78; C168 10.90 10.68 21.76; C169 9.72 11.37 21.44; C170 9.63 12.84 21.54; O171 8.66 10.76 21.02; H172 12.71 8.20 20.84; H173 12.19 7.81 22.46; H174 13.11 9.32 22.18; H175 11.74 11.25 22.11; H176 10.46 13.27 22.10; H177 8.67 13.13 21.97; H178 9.65 13.24 20.52"}, {"state": "Hacac", "formula": "C₅H₈O₂", "bonded_neighbours_Å": {"H1": "O8 1.03"}, "bader_charges_e": {"H1": 0.65, "O8": -1.2}}, {"state": "HF", "formula": "HF", "bonded_neighbours_Å": {"H1": "F2 0.92"}, "bader_charges_e": {"H1": 0.72, "F2": -0.72}}, {"state": "the surface without its Zr atom and 4 F", "formula": "Zr₃₂F₁₂₈", "other_starts_relaxed_by_dft_lie_higher_by_eV": [0.28], "bonded_neighbours_Å": {"F141": "Zr21 1.88", "F160": "Zr23 1.87", "Zr21": "F141 1.88, F142 1.91, F114 2.12, F111 2.14, F127 2.17, F110 2.21, F128 2.25", "Zr30": "F147 1.87, F128 2.02, F117 2.04, F134 2.04, F139 2.05, F109 2.12", "Zr26": "F148 1.87, F118 2.07, F122 2.08, F120 2.08, F125 2.10, F126 2.15, F121 2.20", "Zr22": "8 F at 2.07 to 2.14"}, "gap_eV": {"r²SCAN+rVV10": 5.56, "HSE06-D3(BJ)": 7.06}, "dipole_e_Å": 0.02, "positions_Å": "Zr21 5.99 9.62 17.95; Zr22 8.85 8.41 15.14; Zr26 12.36 7.21 17.04; Zr30 7.30 5.73 17.91; F141 6.92 10.15 19.50; F160 11.33 11.30 18.92"}, {"state": "ZrF₃(acac)", "formula": "ZrC₅H₇O₂F₃", "other_starts_relaxed_by_dft_lie_higher_by_eV": [0.0], "bonded_neighbours_Å": {"Zr1": "F3 1.91, F4 1.91, F2 1.92, O11 2.10, O5 2.15"}, "bader_charges_e": {"Zr1": 2.76, "F2": -0.71, "F3": -0.7, "F4": -0.7, "O5": -1.25, "O11": -1.25}, "homo_lumo_gap_eV": {"r²SCAN+rVV10": 3.85, "HSE06-D3(BJ)": 4.67}, "positions_Å": "Zr1 7.02 9.44 8.61; F2 5.69 10.17 9.78; F3 7.22 10.89 7.39; F4 6.06 7.94 7.93; O5 8.85 8.58 7.85; C6 9.98 8.24 8.32; C7 10.96 7.68 7.35; C8 10.31 8.38 9.68; C9 9.42 8.90 10.62; C10 9.80 9.02 12.05; O11 8.23 9.29 10.33; H12 11.14 8.41 6.56; H13 10.53 6.80 6.88; H14 11.91 7.42 7.82; H15 11.29 8.07 10.01; H16 9.09 8.46 12.66; H17 9.71 10.07 12.35; H18 10.81 8.67 12.25"}, {"state": "ZrF₄", "formula": "ZrF₄", "bonded_neighbours_Å": {"Zr1": "F5 1.90, F3 1.90, F2 1.90, F4 1.90"}, "bader_charges_e": {"Zr1": 2.75, "F5": -0.69}}, {"state": "Sn(acac)₂", "formula": "SnC₁₀H₁₄O₄", "bonded_neighbours_Å": {"Sn1": "O8 2.15, O22 2.15, O2 2.26, O16 2.26"}, "bader_charges_e": {"Sn1": 1.45, "O22": -1.25}}, {"state": "SnF(acac)", "formula": "SnC₅H₇O₂F", "bonded_neighbours_Å": {"Sn1": "F2 1.96, O9 2.13, O3 2.13"}, "bader_charges_e": {"Sn1": 1.44, "F2": -0.76, "O9": -1.25}}]}, "run_times": ["r²SCAN+rVV10 relaxation in our DFT code, with the learned potential PET-MAD choosing the steps, 11 runs (160 to 178 atoms): 61 to 301 s each on 16 vCPUs (AMD EPYC, AMD EPYC 9755, Intel Xeon, Intel Xeon 6975P-C).", "r²SCAN+rVV10 single point in our DFT code, with a search for lower electronic states, 11 runs (160 to 178 atoms): 142 to 443 s each on 16 vCPUs (AMD EPYC, AMD EPYC 9755, Intel Xeon).", "search for low forms with the learned potential PET-MAD and D3(BJ), 5 runs (160 to 178 atoms): 2,609 to 5,176 s each on 16 vCPUs (AMD EPYC, Intel Xeon).", "search for low forms with the learned potential PET-MAD and D3(BJ) (165 atoms): 3,458 s on 32 vCPUs (AMD EPYC).", "rev-vdW-DF2 single point in our DFT code, with a search for lower electronic states, 4 runs (160 to 178 atoms): 96 to 188 s each on 16 vCPUs (AMD EPYC, AMD EPYC 9755).", "RPBE single point in our DFT code, with a search for lower electronic states, 4 runs (160 to 178 atoms): 77 to 174 s each on 16 vCPUs (AMD EPYC, AMD EPYC 9755).", "HSE06-D3(BJ) single point in our DFT code, with a search for lower electronic states, 2 runs (165 to 178 atoms): 23 to 27 s each on one H100.", "ωB97M-V single point in our DFT code, with a search for lower electronic states, 2 runs (165 to 178 atoms): 79 to 89 s each on one H100.", "search for a molecule's low forms with the learned potential OrbMol-v2, 6 runs (2 to 29 atoms): 13 to 932 s each on 8 vCPUs (AMD EPYC, Intel Xeon).", "r²SCAN+rVV10 relaxation of a molecule in our DFT code, with the learned potential OrbMol-v2 choosing the steps, 7 runs (2 to 29 atoms): 12 to 823 s each on 16 vCPUs (AMD EPYC).", "r²SCAN+rVV10 single point of a molecule in our DFT code, with a search for lower electronic states, 4 runs (2 to 16 atoms): 32 to 53 s each on 8 vCPUs (AMD EPYC).", "rev-vdW-DF2 single point of a molecule in our DFT code, with a search for lower electronic states, 4 runs (2 to 16 atoms): 18 to 34 s each on 8 vCPUs (AMD EPYC).", "RPBE single point of a molecule in our DFT code, with a search for lower electronic states, 4 runs (2 to 16 atoms): 9 to 20 s each on 8 vCPUs (AMD EPYC).", "HSE06-D3(BJ) single point of a molecule in our DFT code, with a search for lower electronic states, 4 runs (5 to 29 atoms): 12 to 19 s each on one H200.", "ωB97M-V single point of a molecule in our DFT code, with a search for lower electronic states, 4 runs (5 to 29 atoms): 14 to 29 s each on one H200.", "HSE06-D3(BJ) single point of a molecule in our DFT code, with a search for lower electronic states (2 atoms): 19 s on 8 vCPUs (AMD EPYC).", "ωB97M-V single point of a molecule in our DFT code, with a search for lower electronic states (2 atoms): 66 s on 8 vCPUs (AMD EPYC).", "HSE06-D3(BJ) single point in our DFT code, with a search for lower electronic states, 2 runs (160 atoms): 21 to 22 s each on one H200.", "ωB97M-V single point in our DFT code, with a search for lower electronic states, 2 runs (160 atoms): 59 to 61 s each on one H200.", "r²SCAN+rVV10 single point of a molecule in our DFT code, with a search for lower electronic states, 3 runs (18 to 29 atoms): 46 to 47 s each on 16 vCPUs (AMD EPYC).", "rev-vdW-DF2 single point of a molecule in our DFT code, with a search for lower electronic states, 2 runs (18 to 29 atoms): 32 to 42 s each on 16 vCPUs (AMD EPYC).", "RPBE single point of a molecule in our DFT code, with a search for lower electronic states, 2 runs (18 to 29 atoms): 17 to 20 s each on 16 vCPUs (AMD EPYC).", "HSE06-D3(BJ) single point of a molecule in our DFT code, with a search for lower electronic states (18 atoms): 13 s on one H100.", "ωB97M-V single point of a molecule in our DFT code, with a search for lower electronic states (18 atoms): 23 s on one H100.", "r²SCAN+rVV10 single point of the bulk crystal in our DFT code, with a search for lower electronic states (30 atoms): 18 s on 16 vCPUs (AMD EPYC).", "rev-vdW-DF2 single point of the bulk crystal in our DFT code, with a search for lower electronic states (30 atoms): 11 s on 16 vCPUs (AMD EPYC).", "RPBE single point of the bulk crystal in our DFT code, with a search for lower electronic states (30 atoms): 10 s on 16 vCPUs (AMD EPYC).", "HSE06-D3(BJ) single point of the bulk crystal in our DFT code, with a search for lower electronic states (30 atoms): 23 s on one H200.", "ωB97M-V single point of the bulk crystal in our DFT code, with a search for lower electronic states (30 atoms): 36 s on one H200."]}